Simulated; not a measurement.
{"series": "Knocking atoms off Si(111), with one H on each top Si atom, then modified (H replaced by I: 9 in the cell, or 7.8 per nm²), along the normal", "what_changes": "the kicked atoms", "about": "These values are gathered from the members' own records, and the series may have further members that aren't given here. A pair of members is compared in the methods that have both. The methods disagree on it if two put it in opposite orders, each by more than any stated margin, and it's otherwise too close to tell if one is within that margin. Signs are counted likewise. A percentage is null where the mean size is within the margin. Agreement between methods doesn't show that they're right.", "quantities": [{"quantity": "the least kick that takes it off, in eV", "methods_and_checks": ["Molecular dynamics in r²SCAN in VASP, on few k-points, with each threshold found to within 3%. Where surfaces are compared, each has one site, chosen for its few bonds to the host, and beside a foreign atom if any is. It needn't be the easiest site. A group's atoms all get the same velocity, and the threshold for a recoil of just one of them could be quite different. A sample was searched again in other functionals. Three thresholds in r²SCAN were checked against electron-beam damage. A threshold's largest part is the energy to free an atom, which was checked by 24 elements' cohesive energies, without zero-point or spin–orbit terms. In r²SCAN those are a mean of 0.36 eV (6%) off, and the differences between elements 0.51 eV (25%), of which 94% have the right sign. The three thresholds meet the marks that were set beforehand, but those differences miss theirs, of 20%, so a comparison between elemental solids is rough."], "members": [{"member": "I from atom 39, with 1 bond to Si", "r²SCAN": 3.18}, {"member": "SiI from atom 36, with 3 bonds to Si", "note": "Si leaves. A weaker kick tears the group apart, so this doesn't show how strongly its leading atom is held. Its own record lists doubts.", "r²SCAN": 28.3}]}, {"quantity": "the frozen removal energy, in eV", "methods_and_checks": ["In VASP, on few k-points. The energy to take the kicked atoms far away with every atom frozen, theirs and the slab's, as single points on the r²SCAN structure. The slab and the free atoms are each neutral, and each the lowest that a few starting spins led to. The other methods start from r²SCAN's electronic states, and only rVV10 has long-range dispersion. Nothing relaxes, so it's more than a desorption energy. It can't be measured."], "members": [{"member": "I from atom 39, with 1 bond to Si", "r²SCAN": 2.37, "r²SCAN+rVV10": 2.63, "PBEsol": 2.78, "RPBE": 1.81, "HSE06": 2.35}, {"member": "SiI from atom 36, with 3 bonds to Si", "note": "Its own record lists doubts.", "r²SCAN": 5.62, "r²SCAN+rVV10": 6.05, "PBEsol": 5.61, "RPBE": 4.33, "HSE06": 5.73}], "agreement": {"margin": 0.1, "all methods": {"on_each_member's_sign": {"agree": 2, "disagree": 0}, "on_each_pair's_order": {"agree": 1, "disagree": 0}}, "r²SCAN+rVV10 against r²SCAN": {"on_each_member's_sign": {"agree": 2, "disagree": 0}, "on_each_pair's_order": {"agree": 1, "disagree": 0}, "mean_difference": 0.345, "mean_absolute_difference_as_percent_of_the_mean_size": 8.6, "mean_absolute_difference_in_changes_between_members_as_percent_of_their_mean_size": 5.2}, "PBEsol against r²SCAN": {"on_each_member's_sign": {"agree": 2, "disagree": 0}, "on_each_pair's_order": {"agree": 1, "disagree": 0}, "mean_difference": 0.2, "mean_absolute_difference_as_percent_of_the_mean_size": 5.3, "mean_absolute_difference_in_changes_between_members_as_percent_of_their_mean_size": 12.9}, "RPBE against r²SCAN": {"on_each_member's_sign": {"agree": 2, "disagree": 0}, "on_each_pair's_order": {"agree": 1, "disagree": 0}, "mean_difference": -0.925, "mean_absolute_difference_as_percent_of_the_mean_size": 23.2, "mean_absolute_difference_in_changes_between_members_as_percent_of_their_mean_size": 22.5}, "HSE06 against r²SCAN": {"on_each_member's_sign": {"agree": 2, "disagree": 0}, "on_each_pair's_order": {"agree": 1, "disagree": 0}, "mean_difference": 0.045, "mean_absolute_difference_as_percent_of_the_mean_size": 1.6, "mean_absolute_difference_in_changes_between_members_as_percent_of_their_mean_size": 4.0}}}]}